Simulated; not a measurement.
{"formula": "Mg3Au2Zn2P4", "space_group": "P-3m1", "property": "band gap", "method": {"name": "HSE06, without phonons or spin–orbit coupling, but for the values that name the coupling", "program": "dft", "known_error": "In our tests HSE06 closed several narrow gaps, of up to 0.3 eV, and an optical one of 0.75 eV. A zero can also be false where the real crystal has a lower symmetry."}, "values": {"band_gap_eV": 0.0, "band_gap_with_spin_orbit_eV": 0.0}, "structure": {"cell": {"a": 4.095, "c": 13.714}, "sites": [["Mg", "1a", 0, 0, 0], ["Mg", "2c", 0, 0, 0.2689], ["Au", "2d", "1/3", "2/3", 0.1274], ["Zn", "2d", "1/3", "2/3", 0.564], ["P", "2d", "1/3", "2/3", 0.3828], ["P", "2d", "1/3", "2/3", 0.8587]], "relaxed_in": "r²SCAN", "starting_structure": "a guess, made by putting other elements into a structure that a learned potential had relaxed, and scaling its cell"}, "ground_state": {"method": "r²SCAN", "program": "dft", "energy_above_hull_meV_per_atom": 151, "band_gap_eV": 0.0, "band_gap_with_spin_orbit_eV": 0.0, "magnetic_order": "none"}, "notes_on_the_results": {"notes": ["The valence and conduction bands overlap, by at least 0.53 eV.", "When HSE06 is made self-consistent with spin–orbit coupling, any gap is still under 0.05 eV."]}, "run_times": {"this_property": ["HSE06 single point with band energies (11 atoms, 98 k-points, bands at 6 k-points): 33 s on 16 vCPUs (AMD EPYC).", "HSE06+SOC single point with band energies (11 atoms, 98 k-points, bands at 3 k-points): 2.9 min on 32 vCPUs (AMD EPYC).", "Together these used 1.7 vCPU-hours."]}}